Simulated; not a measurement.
{"formula": "BiPtInO6", "space_group": "P4_2nm", "property": "relaxed structure and formation energy", "method": {"name": "r²SCAN", "program": "dft", "known_error": "On oxides and halides in our tests, it missed measured formation enthalpies by 0.07 eV per atom and volumes by 1% on average. Its competing phases and elements may have used any of our builds. Put on one zero, their energies agreed within 0.13 meV per atom in nine of ten, but about one magnetic run in fifty ended in another state."}, "notes": ["A learned potential took the relaxation's first steps, and DFT finished it. No distortion of lower symmetry was looked for, except any that an order of spins or orbitals brings, so the crystal may be unstable against one.", "The values with spin–orbit coupling rest on a further run, with no atom moved. All the others leave it out. In our tests on four compounds of Pb, formation energies lay 0.12 eV per atom below measured enthalpies on average without the coupling, and 0.03 below with it.", "The hull is built from a list of measured and predicted phases of these elements, in the same method. Most of those were relaxed by a learned potential and then loosely by DFT, which in a few left the potential's cell as it was.", "In our tests the cohesive energies of 22 transition metals missed by 0.4 eV per atom on average, and a compound carries its elements' errors in proportion.", "Without spin–orbit coupling, which lowers free atoms of Tl, Pb, Bi and Po, the cohesive energy is too high.", "A label such as O1 counts that element's sites, in the structure's order.", "Our list of phases has no other structure of this formula, so none was compared."], "caution": "Some of these results are doubtful; see the notes after them.", "values": {"formation_energy_eV_per_atom": -1.081, "energy_above_hull_meV_per_atom": 79, "cohesive_energy_eV_per_atom": 4.13, "band_gap_eV": 0.0, "states_at_fermi_level_per_eV_per_atom": null, "unenhanced_sommerfeld_coefficient_mJ_per_K2_per_mol_of_atoms": null, "density_g_per_cm3": 9.06, "volume_Å3_per_atom": 12.52, "magnetic_order": "none", "formation_energy_with_spin_orbit_eV_per_atom": -1.042, "band_gap_with_spin_orbit_eV": 0.0, "states_at_fermi_level_with_spin_orbit_per_eV_per_atom": null, "dimensions_of_bonding": 3, "is_polar": true, "nearest_neighbours_Å": {"Pt–O": 2.0, "Bi–O": 2.13, "In–O": 2.13}, "neighbours": {"Bi": "6 O (4 at 2.13 and 2 at 2.14 Å) [BiO₆ octahedron, angles 72 to 104°]", "Pt": "6 O (2 at 2.00 and 4 at 2.01 Å) [PtO₆ octahedron, angles 78 to 102°]", "In": "6 O (4 at 2.13 and 2 at 2.14 Å) [InO₆ octahedron, angles 72 to 104°]", "O1": "1 Pt at 2.01 Å, 1 Bi at 2.13 Å and 1 In at 2.13 Å", "O2": "1 Pt at 2.00 Å, 1 In at 2.13 Å and 1 Bi at 2.14 Å", "O3": "1 Pt at 2.01 Å, 1 Bi at 2.13 Å and 1 In at 2.14 Å"}, "shortest_distances_of_other_pairs_Å": {"Bi–In": 3.25, "Bi–Pt": 3.29, "Pt–In": 3.29}, "lowest_mixture_of_other_formulas": [{"formula": "Pt2In2O7", "space_group": "Fd-3m", "share_of_atoms": 0.611, "formation_energy_eV_per_atom": -1.295, "structure_is_from": "the Materials Project"}, {"formula": "BiO2", "space_group": "C2/c", "share_of_atoms": 0.333, "formation_energy_eV_per_atom": -1.1, "structure_is_from": "the Materials Project"}, {"formula": "O2", "space_group": "C2/m", "share_of_atoms": 0.056, "formation_energy_eV_per_atom": -0.028, "structure_is_from": "the Materials Project"}], "energy_above_that_mixture_meV_per_atom": 79}, "structure": {"cell": {"a": 4.788, "c": 9.829}, "sites": [["Bi", "2a", 0, 0, 0], ["Pt", "2a", 0, 0, 0.3343], ["In", "2a", 0, 0, 0.6691], ["O", "4c", 0.1858, 0.1858, 0.4937], ["O", "4c", 0.1854, 0.1854, 0.1765], ["O", "4c", 0.2037, 0.2037, 0.835]], "relaxed_in": "r²SCAN", "before_relaxation": {"source": "a calculated one from the Alexandria database", "space_group": "P4_2nm", "cell": {"a": 4.87, "c": 9.997}, "sites": [["Bi", "2a", 0, 0, 0], ["Pt", "2a", 0, 0, 0.334], ["In", "2a", 0, 0, 0.6688], ["O", "4c", 0.1829, 0.1829, 0.4926], ["O", "4c", 0.186, 0.186, 0.1789], ["O", "4c", 0.2059, 0.2059, 0.833]]}}, "notes_on_the_results": {"notes": ["Through its 6 O, Bi shares edges with 1 Pt and 1 In, and corners with 4 Pt and 4 In. Through its 6 O, Pt shares edges with 1 Bi and 1 In, and corners with 4 Bi and 4 In. Through its 6 O, In shares edges with 1 Bi and 1 Pt, and corners with 4 Bi and 4 Pt.", "The formation energy is relative to rhombohedral Bi, fcc Pt, tetragonal In and O₂ molecules.", "No lower state came from starting with parallel spins.", "It has no gap, as the valence and conduction bands overlap, by at least 0.03 eV.", "With spin–orbit coupling any gap is at most 0.04 eV.", "Its bands, in r²SCAN, touch or overlap only slightly, and that functional can close a real gap.", "No value is given for the states at the Fermi level or the Sommerfeld coefficient, since the states vary too steeply with energy there for an average to describe them."]}, "run_times": {"relaxation_and_ground_state": ["The learned potential PET-MAD, first guess at the structure, which DFT may not use (18 atoms): 14 s on 4 vCPUs (AMD EPYC).", "r²SCAN single point, 5 runs (18 atoms): from 12 s (72 k-points, light settings) to 34 s (384 k-points) on 4 vCPUs (AMD EPYC), summing to 1.8 min.", "r²SCAN relaxation (18 atoms, 192 k-points, 5 steps): 13 s on 16 vCPUs (AMD EPYC).", "r²SCAN single point with band energies, 2 runs (18 atoms, 192 k-points): 19 s (bands at 121 k-points) and 35 s (bands at 326 k-points) on 16 vCPUs (AMD EPYC).", "r²SCAN single point with band energies (18 atoms, 192 k-points, bands at 9 k-points): 22 s on 4 vCPUs (AMD EPYC).", "r²SCAN single point with density of states (18 atoms, 72 k-points, 576-point k-mesh for the density of states): 12 s on 16 vCPUs (AMD EPYC).", "r²SCAN+SOC single point with density of states (18 atoms, 72 k-points, 576-point k-mesh for the density of states): 1.8 min on 16 vCPUs (AMD EPYC).", "r²SCAN+SOC single point with band energies (18 atoms, 72 k-points, bands at 12 k-points): 23 s on 16 vCPUs (AMD EPYC).", "Together these used 65 vCPU-minutes."]}}